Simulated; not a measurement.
{"reaction": "[Al(H₂O)₆]³⁺ + C₂H₆O₇P₂²⁻ ⇌ [Al(C₂H₆O₇P₂)(H₂O)₅]⁺ + H₂O", "what": "Binding of C₂H₆O₇P₂²⁻, to give Al(III) with 1 × 1-hydroxyethane-1,1-diphosphonate, at a net charge of +1", "ligand": {"name": "1-hydroxyethane-1,1-diphosphonate", "as_a_neutral_molecule": "C₂H₈O₇P₂", "SMILES_without_its_movable_protons,_and_with_its_donors_numbered": "[O-:1]P([O-:2])(=[O:3])C(C)([O-:7])P([O-:4])([O-:5])=[O:6]"}, "about": "An equilibrium in water at 25 °C and infinite dilution, of the sort that decides what wet etches, cleans and polishes dissolve and keep in solution. A complex here has one central atom, and is given in its lowest form found, with whatever number of bound waters that has. Ions and ligands are crossed to fill series, so many of these species would really precipitate, polymerise or react further, or form too slowly to be seen, and none of that is considered.", "series": ["Binding of C₂H₆O₇P₂²⁻, to give M(III) with 1 × 1-hydroxyethane-1,1-diphosphonate, at a net charge of +1", "Binding of L, with a charge of −2, to give Al(III) with 1 × L, at a net charge of +1", "Binding of C₂H₆O₇P₂²⁻, to give Al(III) with n × 1-hydroxyethane-1,1-diphosphonate, at a net charge of +3 − 2n"], "method": {"solvent": "There are two models of the water, both inside a continuum. The fuller one gives each solute 12 explicit outer waters, beyond any that are bound to its centre. The other has no outer waters. The continuum has no hydrogen bonds, and hydrates small or highly charged ions too weakly, so without outer waters a reaction that neutralises charge is often too favourable by many powers of ten.", "structures": "The learned potential OrbMol-v2, with a cheap continuum and corrections from DFT, searched the number of bound waters, the donors, the protons' places, the shape and the conformation. The lowest forms were then relaxed in B3LYP-D4 by PySCF, in C-PCM water with SMD's radii, with def2-SVP on H to F, def2-TZVP on heavier atoms (less the main groups' f functions), and diffuse functions on N, chalcogens and halogens. They were ranked by their free energy in ωB97M-V, the main method, less 8 kJ/mol for each bound water, which is our estimate of its gain from outer waters. The lowest was given outer waters, as were any close second and any likely form with one or two more bound waters, which may last only among outer ones. The lowest of those was then taken, by that method and the potential's vibrations, or by DFT's own where those were in doubt. It's used in every method. The model with no outer waters uses the form from which that cluster was begun, which needn't be its own lowest. Except under its clusters, a species is described below as it is with no outer waters.", "outer_waters": "The learned potential searched about 250 arrangements of the outer waters on that form, and B3LYP-D4 relaxed the whole of the likeliest cluster in which the solute keeps its protons and ligands. Its vibrations are from one-sided differences of DFT's forces, less the potential's estimate of their anharmonic error. A solute X has the chemical potential of X(H₂O)₁₂, less that of (H₂O)₁₂ at a twelfth of the liquid's concentration. One minimum so stands for the liquid's many arrangements. Bound waters may come off as it relaxes, which leaves more than 12 outer ones, and those further ones are subtracted at water's own chemical potential. The solute's conformation isn't searched again among the waters, so it may keep an inner hydrogen bond that they would really open. A free ligand, or an ion with only water's ligands, usually has the mean of two or three independent searches. Any CCSD(T) value with outer waters is ωB97M-V's, plus what CCSD(T) changes in the reaction without them, in which each proton is for this counted as H₃O⁺ less H₂O. There is none if a species has another form among the waters.", "free_energies": "All methods share the terms for nuclear motion: a rigid rotor with B3LYP-D4's unscaled harmonic vibrations, from differences of its forces, with Grimme's free-rotor entropy for modes under about 100 cm⁻¹. Small imaginary wavenumbers, which waters' nearly free turns often give, count as real. The terms include the spin's multiplicity and the symmetry number, which for a complex and its clusters is that of its donors on the nearest ideal polyhedron, halved if it's chiral and its ligand isn't. A linear complex has the whole molecule's, if that is larger. Other forms, conformers and orbital degeneracy aren't counted. Solutes are at 1 mol/L, and water is the pure liquid.", "open_forms": "Where one of the free ligand's lowest forms was closed by a hydrogen bond from an acidic OH, its open conformers were searched too, and the lowest was also given outer waters, unless it lay far higher.", "energies": "Final energies are single points by PySCF, in the def2-TZVPD basis with density fitting, in SMD's continuum of water at 25 °C, with SMD18's radii for Br and I and at least 2 Å for each metal. Elements past Kr have def2's scalar-relativistic core potentials, and there is no other relativity, no spin–orbit coupling and no counterpoise correction. The second continuum is C-PCM, with 1.2 times the van der Waals radii (1.32 Å for H, and at least 2.4 Å for metals) and no surface tensions. The values in a vacuum are on the same structures. There most ions with two or more negative charges don't bind their last electrons, which only the basis holds in.", "water": "With outer waters, a water molecule's chemical potential is the step from (H₂O)₁₂ to (H₂O)₁₃, by the means of about 16 searches of each. Without them, it's that of one molecule in the continuum, at 55.34 mol/L.", "properties": "Charges, spins and Wiberg's bond orders are of ωB97M-V's orbitals in SMD, in intrinsic atomic orbitals that are built on the free atoms' Hartree–Fock orbitals. The frontier levels are that calculation's too, where the lowest empty one is often a diffuse state, and the dipole is about the centre of mass.", "tests": "Of 464 species that were searched again with twice the starts, 13 came out over 14 kJ/mol lower with outer waters, which is 2.5 powers of ten in a constant, and 13 as much higher. The largest fall was 25 kJ/mol. Of 925 searches of outer waters on ions that had several, 1 ended over 25 kJ/mol above their middle one, or the lower of two. Such a stray is left out, but wouldn't be noticed in a complex with a ligand, which nearly always has only one. In 189 reactions with no outer waters, ωB97M-V/def2-QZVPPD was 2.9 kJ/mol from the main method on average (4.2% of their free energies' mean size). In 189 reactions with no outer waters, ωB97M-V by Psi4 was 0.9 kJ/mol from the main method on average (1.3% of their free energies' mean size).", "runs": "The runs below include those on rival forms, whose warnings needn't apply to the forms that are used."}, "results": [{"model": "with 12 outer waters", "equation": "[Al(H₂O)₆]³⁺ + C₂H₆O₇P₂²⁻ ⇌ [Al(C₂H₆O₇P₂)(H₂O)₅]⁺ + H₂O", "known_error": "Against 553 binding constants that were measured, or follow from measured constants, ωB97M-V's values with 12 outer waters were 2.5 powers of ten off on average (50% of their mean size), with a mean error of +1.8. The other methods' average misses were: PBE0-D3(BJ) 3.3, r²SCAN-D4 2.9, CCSD(T) 2.5 (on 131). Between like-charged cases that differ only in the ion or the ligand, the 2741 changes were off by 67% of their measured mean size, and 92% of the 1754 of a power of ten or more had the right sign. Within one oxidation state, the 2708 changes were off by 67% of their measured mean size, and 92% of the 1736 of a power of ten or more had the right sign. The check of ωB97M-V, whose marks were 2 powers of ten, 50% and 85%, was missed. For the 172 with a ligand that we class, like this one, as binding by two donors, the mean error was +2.3, with a standard deviation of 1.8. For the 22 with this case's charges, the mean error was +1.6, with a standard deviation of 1.7. For the 10 with this ion, the mean error was +3.8, with a standard deviation of 4.7. For the 5 with this ligand, the mean error was +2.5, with a standard deviation of 1.8.", "scatter": "Independent searches of one solute's outer waters scatter by about 6 kJ/mol, which here is a standard deviation of about 1.3 in the value.", "log₁₀ K of binding": {"ωB97M-V": 8.0, "PBE0-D3(BJ)": 8.9, "r²SCAN-D4": 7.9}, "agreement": "The 3 methods agree in sign, and span 1.0, or 12% of ωB97M-V's value. They share the structures and the model of the water, whose errors aren't in that spread."}, {"model": "with no outer waters", "equation": "[Al(H₂O)₆]³⁺ + C₂H₆O₇P₂²⁻ ⇌ [Al(C₂H₆O₇P₂)(H₂O)₅]⁺ + H₂O", "known_error": "Against 553 binding constants that were measured, or follow from measured constants, ωB97M-V's values with no outer waters were 9.3 powers of ten off on average (185% of their mean size), with a mean error of +9.3. The other methods' average misses were: PBE0-D3(BJ) 10.0, r²SCAN-D4 10.1, LC-ωPBE-D3(BJ) 10.4, CCSD(T) 9.1 (on 188). Between like-charged cases that differ only in the ion or the ligand, the 2741 changes were off by 121% of their measured mean size, and 93% of the 1754 of a power of ten or more had the right sign. Within one oxidation state, the 2708 changes were off by 120% of their measured mean size, and 93% of the 1736 of a power of ten or more had the right sign. The check of ωB97M-V, whose marks were 2 powers of ten, 50% and 85%, was missed. For the 172 with a ligand that we class, like this one, as binding by two donors, the mean error was +9.8, with a standard deviation of 4.6. For the 22 with this case's charges, the mean error was +14.4, with a standard deviation of 6.3. For the 10 with this ion, the mean error was +20.4, with a standard deviation of 11.9. For the 5 with this ligand, the mean error was +17.5, with a standard deviation of 4.3.", "log₁₀ K of binding": {"ωB97M-V": 21.1, "PBE0-D3(BJ)": 23.0, "r²SCAN-D4": 22.2, "LC-ωPBE-D3(BJ)": 22.3}, "agreement": "The 4 methods agree in sign, and span 1.9, or 9% of ωB97M-V's value. They share the structures and the model of the water, whose errors aren't in that spread.", "in_another_continuum": {"ωB97M-V in C-PCM": 32.6}}], "free_energy's_parts_kJ_per_mol": {"ωB97M-V energy in a vacuum": -2432.7, "ωB97M-V SMD solvation": 2283.3, "B3LYP-D4 nuclear motion, with spin and symmetry": 29.2, "total with no outer waters": -120.2, "ωB97M-V change to the model with outer waters": 74.3, "total with 12 outer waters": -45.9}, "species": [{"species": "[Al(H₂O)₆]³⁺", "spin": "singlet", "coordination_number": 6, "shape": "octahedral", "bonds_to_the_centre": [{"donor": "H₂O", "B3LYP-D4_lengths_Å": [1.901, 1.901, 1.902, 1.902, 1.902, 1.903], "ωB97M-V_bond_orders": [0.38, 0.38, 0.38, 0.38, 0.37, 0.38]}], "ωB97M-V_charges_e": {"Al": 1.6, "H₂O, on average": 0.23}, "most_positive_proton": {"on": "O", "ωB97M-V_charge_e": 0.462, "B3LYP-D4_bond_length_Å": 0.973}, "ωB97M-V_levels_eV": {"highest filled": -13.354, "lowest empty": 0.156}, "ωB97M-V_dipole_D": 2.11, "ωB97M-V_SMD_solvation_energy_kJ_per_mol": -1971.8, "B3LYP-D4_zero_point_energy_kJ_per_mol": 400.5, "B3LYP-D4_symmetric_stretch_of_the_bonds_to_the_centre_cm⁻¹": 475, "symmetry_number": 24, "searched": {"relaxations by the learned potential": 264, "constitutions ranked by DFT": 7, "forms that DFT began to relax": 2}, "its_clusters_with_outer_waters": [{"hydrogen_bonds_given_to_the_outer_waters": 12, "hydrogen_bonds_taken_from_them": 1, "ωB97M-V_charge_on_them_e": 1.05, "B3LYP-D4_bonds_to_the_centre_Å": {"H₂O": [1.897, 1.899, 1.904, 1.906, 1.91, 1.936]}, "ωB97M-V_chemical_potential_less_that_with_no_outer_waters_kJ_per_mol": -100.9}, {"hydrogen_bonds_given_to_the_outer_waters": 12, "hydrogen_bonds_taken_from_them": 1, "ωB97M-V_charge_on_them_e": 1.06, "B3LYP-D4_bonds_to_the_centre_Å": {"H₂O": [1.897, 1.903, 1.908, 1.912, 1.913, 1.917]}, "ωB97M-V_chemical_potential_less_that_with_no_outer_waters_kJ_per_mol": -102.1}, {"hydrogen_bonds_given_to_the_outer_waters": 12, "hydrogen_bonds_taken_from_them": 1, "ωB97M-V_charge_on_them_e": 1.04, "B3LYP-D4_bonds_to_the_centre_Å": {"H₂O": [1.903, 1.906, 1.907, 1.907, 1.916, 1.925]}, "ωB97M-V_chemical_potential_less_that_with_no_outer_waters_kJ_per_mol": -100.4}]}, {"species": "C₂H₆O₇P₂²⁻", "spin": "singlet", "the_ligands'_movable_protons_are_on": {"phosphoryl O": 2, "alcohol O": 1}, "most_positive_proton": {"on": "O", "ωB97M-V_charge_e": 0.421, "B3LYP-D4_bond_length_Å": 0.972}, "ωB97M-V_most_negative_donor's_charge_e": -1.14, "ωB97M-V_levels_eV": {"highest filled": -9.209, "lowest empty": 0.97}, "ωB97M-V_dipole_D": 12.96, "ωB97M-V_SMD_solvation_energy_kJ_per_mol": -886.7, "B3LYP-D4_zero_point_energy_kJ_per_mol": 276.3, "symmetry_number": 1, "searched": {"relaxations by the learned potential": 528, "constitutions ranked by DFT": 3, "forms that DFT began to relax": 5}, "other_forms": [{"form": "C₂H₆O₇P₂²⁻", "spin": "singlet", "the_ligands'_movable_protons_are_on": {"phosphoryl O": 2, "alcohol O": 1}, "conformation": "closed by a hydrogen bond from an acidic OH to another of its oxygens", "free_energy_above_it_with_no_outer_waters_kJ_per_mol": {"ωB97M-V": -16.5, "PBE0-D3(BJ)": -21.4, "r²SCAN-D4": -20.1, "LC-ωPBE-D3(BJ)": -18.7}}], "forms_compared_with_outer_waters": {"about": "Each is from its own search, and as DFT left it. Their free energies are by ωB97M-V and the learned potential's vibrations, and are unsure by about 10 kJ/mol. ", "forms": [{"form": "C₂H₆O₇P₂²⁻", "spin": "singlet", "the_ligands'_movable_protons_are_on": {"phosphoryl O": 2, "alcohol O": 1}, "free_energy_kJ_per_mol": 0}, {"form": "C₂H₆O₇P₂²⁻", "spin": "singlet", "the_ligands'_movable_protons_are_on": {"phosphoryl O": 2, "alcohol O": 1}, "conformation": "closed by a hydrogen bond from an acidic OH to another of its oxygens", "free_energy_kJ_per_mol": 5}]}, "its_clusters_with_outer_waters": [{"hydrogen_bonds_given_to_the_outer_waters": 3, "hydrogen_bonds_taken_from_them": 12, "ωB97M-V_charge_on_them_e": -0.51, "ωB97M-V_chemical_potential_less_that_with_no_outer_waters_kJ_per_mol": -48.8}, {"hydrogen_bonds_given_to_the_outer_waters": 3, "hydrogen_bonds_taken_from_them": 10, "ωB97M-V_charge_on_them_e": -0.44, "ωB97M-V_chemical_potential_less_that_with_no_outer_waters_kJ_per_mol": -50.6}, {"hydrogen_bonds_given_to_the_outer_waters": 2, "hydrogen_bonds_taken_from_them": 11, "ωB97M-V_charge_on_them_e": -0.51, "ωB97M-V_chemical_potential_less_that_with_no_outer_waters_kJ_per_mol": -40.6}]}, {"species": "[Al(C₂H₆O₇P₂)(H₂O)₅]⁺", "spin": "singlet", "coordination_number": 6, "shape": "octahedral", "opposite_each_other": ["H₂O and H₂O", "H₂O and H₂O", "H₂O and phosphoryl O of C₂H₆O₇P₂"], "bonds_to_the_centre": [{"donor": "phosphoryl O of C₂H₆O₇P₂", "B3LYP-D4_lengths_Å": [1.815], "ωB97M-V_bond_orders": [0.48]}, {"donor": "H₂O", "B3LYP-D4_lengths_Å": [1.891, 1.906, 1.937, 1.944, 1.946], "ωB97M-V_bond_orders": [0.39, 0.39, 0.35, 0.36, 0.34]}], "ωB97M-V_charges_e": {"Al": 1.51, "C₂H₆O₇P₂": -1.38, "H₂O, on average": 0.17}, "the_ligands'_movable_protons_are_on": {"phosphoryl O": 2, "alcohol O": 1}, "most_positive_proton": {"on": "O", "ωB97M-V_charge_e": 0.454, "B3LYP-D4_bond_length_Å": 0.972}, "ωB97M-V_levels_eV": {"highest filled": -9.8, "lowest empty": 0.394}, "ωB97M-V_dipole_D": 28.59, "ωB97M-V_SMD_solvation_energy_kJ_per_mol": -544.4, "B3LYP-D4_zero_point_energy_kJ_per_mol": 620.4, "symmetry_number": 4, "searched": {"relaxations by the learned potential": 924, "constitutions ranked by DFT": 86, "forms that DFT began to relax": 10}, "other_forms": [{"form": "[Al(C₂H₆O₇P₂)(H₂O)₄]⁺", "spin": "singlet", "shape": "octahedral", "donors": {"phosphoryl O of C₂H₆O₇P₂": 2, "H₂O": 4}, "the_ligands'_movable_protons_are_on": {"phosphoryl O": 2, "alcohol O": 1}, "free_energy_above_it_with_no_outer_waters_kJ_per_mol": {"ωB97M-V": -17.1, "PBE0-D3(BJ)": -14.2, "r²SCAN-D4": -10.5, "LC-ωPBE-D3(BJ)": -17.8}}], "B3LYP-D4_harmonic_wavenumbers_cm⁻¹": "46 55 84 97 122 134 144 157 165 173 184 198 204 218 227 233 235 246 250 264 271 273 274 286 292 298 306 317 338 351 354 374 389 390 413 416 430 453 460 467 478 488 511 528 553 563 566 633 699 720 761 776 793 797 839 843 930 985 999 1041 1052 1061 1071 1088 1131 1137 1148 1213 1315 1386 1434 1445 1584 1589 1612 1619 1656 2626 2677 3049 3137 3151 3718 3734 3737 3752 3754 3758 3788 3792 3795 3803 3811", "B3LYP-D4_atoms_Å": "Al 0.000 0.000 0.000; O 1.764 2.261 -2.415; P 2.406 2.958 -1.238; O 3.055 2.095 -0.187; O 3.561 3.950 -1.754; C 1.156 4.092 -0.472; C 1.746 4.776 0.761; O 0.824 5.123 -1.413; P -0.401 3.195 -0.005; O -0.013 1.773 0.388; O -1.207 3.002 -1.384; O -1.188 3.970 0.989; H 2.696 5.266 0.505; H 1.045 5.536 1.134; H 1.931 4.048 1.562; O -0.402 -0.491 1.840; O 1.846 -0.068 0.403; O -1.919 0.008 -0.309; O 0.007 -1.911 -0.318; O 0.359 0.200 -1.861; H 2.381 0.782 0.183; H -0.392 0.149 -2.474; H -0.044 -2.274 -1.218; H 0.311 -0.386 2.494; H -2.313 0.791 -0.733; H 0.470 4.728 -2.227; H -1.773 3.754 -1.625; H -0.447 -2.528 0.280; H 3.302 4.516 -2.502; H -2.353 -0.774 -0.692; H -1.210 -0.132 2.244; H 2.360 -0.835 0.105; H 0.919 1.017 -2.130", "forms_compared_with_outer_waters": {"about": "Each is from its own search, and as DFT left it. Their free energies are by ωB97M-V and the learned potential's vibrations, and are unsure by about 10 kJ/mol. ", "forms": [{"form": "[Al(C₂H₆O₇P₂)(H₂O)₅]⁺", "spin": "singlet", "shape": "octahedral", "donors": {"phosphoryl O of C₂H₆O₇P₂": 1, "H₂O": 5}, "the_ligands'_movable_protons_are_on": {"phosphoryl O": 2, "alcohol O": 1}, "free_energy_kJ_per_mol": 0}, {"form": "[Al(C₂H₆O₇P₂)(H₂O)₄]⁺", "spin": "singlet", "shape": "octahedral", "donors": {"phosphoryl O of C₂H₆O₇P₂": 2, "H₂O": 4}, "the_ligands'_movable_protons_are_on": {"phosphoryl O": 2, "alcohol O": 1}, "free_energy_kJ_per_mol": 9}]}, "its_clusters_with_outer_waters": [{"hydrogen_bonds_given_to_the_outer_waters": 10, "hydrogen_bonds_taken_from_them": 6, "ωB97M-V_charge_on_them_e": 0.52, "B3LYP-D4_bonds_to_the_centre_Å": {"phosphoryl O of C₂H₆O₇P₂": [1.847], "H₂O": [1.896, 1.91, 1.915, 1.917, 1.933]}, "ωB97M-V_chemical_potential_less_that_with_no_outer_waters_kJ_per_mol": -82.6}], "the_first_cluster's_B3LYP-D4_atoms_Å": "Al 0.000 0.000 0.000; O 2.035 2.552 -1.879; P 2.420 3.238 -0.580; O 2.980 2.357 0.503; O 3.546 4.344 -0.881; C 0.989 4.239 0.070; C 1.377 4.864 1.412; O 0.712 5.333 -0.810; P -0.524 3.173 0.308; O -0.036 1.754 0.578; O -1.350 3.239 -1.042; O -1.410 3.699 1.403; H 2.316 5.426 1.308; H 0.584 5.555 1.728; H 1.505 4.104 2.190; O -0.211 -0.735 1.775; O 1.873 -0.017 0.297; O -1.905 -0.039 -0.191; O 0.089 -1.763 -0.729; O 0.233 0.568 -1.816; H 2.334 0.863 0.399; H -0.565 0.746 -2.383; H 0.657 -1.952 -1.531; H 0.622 -0.815 2.309; H -2.451 0.593 0.346; H 0.478 5.033 -1.706; H -0.861 3.303 -1.919; H -0.077 -2.570 -0.194; H 3.349 4.924 -1.637; H -2.372 -0.924 -0.172; H -0.896 -0.308 2.392; H 2.531 -0.653 -0.094; H 0.863 1.327 -1.910; O 3.261 0.221 -2.883; H 2.917 1.079 -2.542; H 3.867 0.445 -3.605; O -3.080 -2.422 -0.117; H -2.419 -2.935 0.400; H -3.885 -2.424 0.424; O 3.856 -1.422 -0.755; H 3.647 -2.322 -1.048; H 3.821 -0.876 -1.575; O 1.993 -0.934 3.324; H 2.736 -1.439 2.956; H 1.840 -1.306 4.206; O 2.212 1.884 3.192; H 2.194 0.905 3.232; H 2.462 2.096 2.268; O 1.598 -2.094 -2.893; H 2.111 -1.260 -2.990; H 1.039 -2.140 -3.683; O -0.390 2.657 3.828; H -0.743 3.103 3.028; H 0.535 2.408 3.585; O -1.887 0.407 3.405; H -2.568 0.777 2.804; H -1.346 1.200 3.657; O -3.311 1.674 1.381; H -4.225 1.924 1.177; H -2.794 2.514 1.432; O -0.856 -3.412 1.189; H -0.573 -4.190 1.694; H -0.647 -2.626 1.735; O 0.032 3.727 -3.221; H -0.245 3.386 -4.085; H 0.864 3.256 -2.974; O -1.867 1.017 -3.399; H -2.436 0.233 -3.462; H -2.423 1.689 -2.974"}], "run_times": ["a search by a learned potential (OrbMol-v2, with a cheap continuum), with single points by B3LYP-D4 in C-PCM water in PySCF, 2 runs (3 to 22 atoms): 18 to 154 s each on 8 vCPUs (AMD EPYC).", "relaxation of the likeliest forms by B3LYP-D4 in C-PCM water, in PySCF, 3 runs (17 to 19 atoms): 181 to 216 s each on 8 vCPUs (AMD EPYC).", "a search by a learned potential (OrbMol-v2, with a cheap continuum), with single points and forces by B3LYP-D4 in C-PCM water in PySCF (22 atoms): 209 s on 8 vCPUs (AMD EPYC).", "relaxation of the likeliest forms by B3LYP-D4 in C-PCM water, in PySCF (3 atoms): 17 s on 4 vCPUs (AMD EPYC).", "vibrations by B3LYP-D4 in C-PCM water, in PySCF (3 atoms): 5 s on 4 vCPUs (AMD EPYC).", "def2-TZVPD single points in PySCF, in four functionals in SMD water, and in ωB97M-V also in C-PCM and a vacuum, 8 runs (3 to 19 atoms): 11 to 517 s each on 4 vCPUs (AMD EPYC).", "vibrations by B3LYP-D4 in C-PCM water, in PySCF, 3 runs (17 to 19 atoms): 278 to 328 s each on 16 vCPUs (AMD EPYC).", "a search of outer waters by a learned potential (OrbMol-v2, with a cheap continuum), 11 runs (53 to 69 atoms): 618 to 1,403 s each on 32 vCPUs (AMD EPYC, Intel Xeon).", "relaxation with outer waters by B3LYP-D4 in C-PCM water, in PySCF, 9 runs (53 to 55 atoms): 677 to 1,436 s each on 16 vCPUs (AMD EPYC, Intel Xeon).", "vibrations with outer waters by B3LYP-D4 in C-PCM water, in PySCF, 17 runs (53 to 69 atoms): 1,519 to 4,072 s each on 32 vCPUs (AMD EPYC, Intel Xeon).", "def2-TZVPD single points in PySCF, in three functionals in SMD water, 3 runs (55 atoms): 827 to 2,255 s each on 16 vCPUs (AMD EPYC).", "a search by a learned potential (OrbMol-v2, with a cheap continuum), with single points by B3LYP-D4 in C-PCM water in PySCF, 2 runs (17 to 33 atoms): 123 to 775 s each on 16 vCPUs (AMD EPYC).", "a search by a learned potential (OrbMol-v2, with a cheap continuum), with single points and forces by B3LYP-D4 in C-PCM water in PySCF, 3 runs (17 to 33 atoms): 117 to 1,107 s each on 16 vCPUs (AMD EPYC, Intel Xeon).", "def2-TZVPD single points in PySCF, in three functionals in SMD water, 7 runs (53 to 66 atoms): 619 to 1,849 s each on 32 vCPUs (AMD EPYC, Intel Xeon).", "relaxation of the likeliest forms by B3LYP-D4 in C-PCM water, in PySCF, 2 runs (33 atoms): 778 to 1,285 s each on 16 vCPUs (AMD EPYC, Intel Xeon).", "def2-TZVPD single points in PySCF, in four functionals in SMD water, and in ωB97M-V also in C-PCM and a vacuum, 8 runs (30 to 33 atoms): 834 to 1,626 s each on 8 vCPUs (AMD EPYC).", "vibrations by B3LYP-D4 in C-PCM water, in PySCF, 2 runs (30 to 33 atoms): 905 to 1,335 s each on 32 vCPUs (AMD EPYC, Intel Xeon).", "relaxation with outer waters by B3LYP-D4 in C-PCM water, in PySCF, 2 runs (66 to 69 atoms): 1,037 to 1,302 s each on 32 vCPUs (AMD EPYC).", "def2-TZVPD single points in PySCF, in three functionals in SMD water (69 atoms): 1,343 s on 60 vCPUs (Intel Xeon)."]}